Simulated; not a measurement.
{"formula": "MgW2Ir3", "space_group": "P4/mmm", "property": "Mössbauer parameters", "of": {"nucleus": "193Ir"}, "method": {"name": "r²SCAN", "program": "dft", "known_error": "These runs use's own PAW data, which differ from the ground state's."}, "notes": ["Spin–orbit coupling is left out, which can move the gradients at and beside W and Ir. In our tests it moved some heavy elements' by next to nothing, and Bi's in Bi₂Se₃ by over half."], "values": {"sites": {"Ir1": {"isomer_shift_mm_per_s": 0.67, "quadrupole_splitting_mm_per_s": -0.85, "Vzz_1e21_V_per_m2": -5.48, "asymmetry": 0, "Vzz_axis": "along c"}, "Ir2": {"isomer_shift_mm_per_s": 0.76, "quadrupole_splitting_mm_per_s": 3.07, "Vzz_1e21_V_per_m2": 19.9, "asymmetry": 0, "Vzz_axis": "along c"}}, "mean_isomer_shift_mm_per_s": 0.73}, "structure": {"cell": {"a": 2.824, "c": 11.242}, "sites": [["Mg", "1a", 0, 0, 0], ["W", "2g", 0, 0, 0.3279], ["Ir", "1d", 0.5, 0.5, 0.5], ["Ir", "2h", 0.5, 0.5, 0.1695]], "relaxed_in": "r²SCAN", "starting_structure": "a calculated one from the Alexandria database"}, "ground_state": {"method": "r²SCAN", "program": "dft", "energy_above_hull_meV_per_atom": 18, "magnetic_order": "none"}, "notes_on_the_results": {"notes": ["The parameters are for atoms at rest. Velocities are for the γ ray of 73 keV. The splitting has the sign of eQVzz, for the ground level's tabulated quadrupole moment Q of +751 mb (Stone, IAEA, INDC(NDS)-0833, 2021). A site's number counts its element's sites in the structure's order.", "By Löwdin's projections in the DFT code, Ir1's d orbitals hold 7.89 electrons, and dxy + dx²−y² − (dxz + dyz)/2 − dz² is 0.00, with z along the axis of Vzz; Ir2's d orbitals hold 8.13 electrons, and dxy + dx²−y² − (dxz + dyz)/2 − dz² is −0.05, with z along the axis of Vzz. These counts move charge from anions to cations, so they compare only between sites with like neighbours, and to about 0.03 electron. A positive imbalance makes Vzz more positive, but uneven p orbitals, which aren't counted, often outweigh it.", "The isomer shift is against Ir metal, from the density at the nucleus by a straight line that is fitted to the measured shifts of 7 sites. So few sites make the known error itself unsure, and five of them are complex ions, which we calculated in salts of our own choice."]}, "run_times": {"this_property": ["r²SCAN single point with electric field gradients (6 atoms, 4,410 k-points): 49 s on 4 vCPUs (Intel Xeon).", "r²SCAN single point with electric field gradients on a coarser k-mesh as a check (6 atoms, 1,936 k-points): 17 s on 4 vCPUs (Intel Xeon).", "r²SCAN single point (6 atoms, 972 k-points): 17 s on 4 vCPUs (AMD EPYC).", "Together these used 5.5 vCPU-minutes."]}}